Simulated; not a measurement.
{"formula": "Sr2Cu2S3", "space_group": "C2/m", "property": "Seebeck coefficient against doping and temperature", "of": {"carriers": "electrons"}, "method": {"name": "Boltzmann equation at a constant relaxation time, on r²SCAN's bands with spin–orbit coupling", "program": "The DFT code and BoltzTraP2 26.3.1", "known_error": "In our only tests with gaps over 1 eV in r²SCAN, on three oxides and TiCoSb, whose gaps reach 2.2 eV, it fell short of all 14 measured coefficients, typically by a third."}, "notes": ["BoltzTraP2 interpolated the bands from 461 k-points that symmetry leaves distinct, and misses further points near the edges by about 1 meV.", "Each mass is that of one parabolic band with as many electrons and the same conductivity or Seebeck coefficient. Those are of the electrons alone, and count the undoped crystal's own among them.", "The values without an axis are for grains of all orientations side by side. In so low a symmetry the axes are the conductivity's principal ones, which are found anew at each doping and temperature.", "While one sign of carrier conducts, the coefficient depends on how the relaxation time changes with energy, and not on its length. The second set of values has scattering in proportion to the density of states, which in doped crystals missed measurements by more, nearly always falling short, and sometimes had the wrong sign.", "The highest power factor is sought among the dopings of 10¹⁷ to 10²¹ per cm³ that give the coefficient the carriers' own sign, and leave the Fermi level within 0.5 eV of the gap.", "Doping only moves the Fermi level in the static crystal's bands, which is crude at 10²¹ per cm³. Phonon drag and polarons are left out, and whether the crystal can be so doped or so heated isn't calculated.", "The remaining notes are on the crystal's structure and ground state.", "r²SCAN puts Cu's and Ag's filled d levels too high, so such a compound's gap is typically 0.6 to 1.1 eV too narrow, and can close."], "caution": "Some of these results are doubtful; see the notes after them.", "values": {"net_doping_per_cm3": [1e+18, 1e+19, 1e+20, 1e+21], "seebeck_coefficient_microvolt_per_K": {"300 K": [-468, -274, -111, -22], "600 K": [-564, -368, -182, -46], "900 K": [-561, -418, -227, -70]}, "seebeck_coefficient_with_scattering_by_density_of_states_microvolt_per_K": {"300 K": [-409, -218, -67, -14], "600 K": [-507, -311, -137, -26], "900 K": [-550, -370, -185, -39]}, "seebeck_coefficient_by_axis_microvolt_per_K": {"best conducting": {"300 K": [-469, -275, -113, -23], "600 K": [-567, -370, -185, -47], "900 K": [-608, -422, -230, -71]}, "second": {"300 K": [-467, -273, -111, -19], "600 K": [-563, -367, -181, -41], "900 K": [-503, -415, -224, -62]}, "third": {"300 K": [-464, -270, -107, -22], "600 K": [-558, -361, -176, -52], "900 K": [-529, -413, -223, -84]}}, "conductivity_over_relaxation_time_1e18_per_ohm_m_s": {"300 K": [0.06, 0.6, 5.7, 45], "600 K": [0.056, 0.56, 5.4, 44], "900 K": [0.06, 0.53, 5.1, 44]}, "conductivity_over_relaxation_time_by_axis_1e18_per_ohm_m_s": {"best conducting": {"300 K": [0.093, 0.92, 8.9, 74], "600 K": [0.088, 0.87, 8.5, 74], "900 K": [0.092, 0.83, 8.2, 72]}, "second": {"300 K": [0.059, 0.58, 5.5, 42], "600 K": [0.054, 0.54, 5.2, 41], "900 K": [0.06, 0.51, 4.9, 40]}, "third": {"300 K": [0.029, 0.29, 2.7, 18], "600 K": [0.026, 0.26, 2.4, 19], "900 K": [0.028, 0.24, 2.3, 19]}}, "undoped_seebeck_coefficient_microvolt_per_K": {"600 K": -454, "900 K": -323}, "undoped_seebeck_coefficient_with_scattering_by_density_of_states_microvolt_per_K": {"600 K": -814, "900 K": -576}, "undoped_seebeck_coefficient_by_axis_microvolt_per_K": {"best conducting": {"600 K": -110, "900 K": -39}, "second": {"600 K": -965, "900 K": -683}, "third": {"600 K": -143, "900 K": -172}}, "undoped_conductivity_over_relaxation_time_1e18_per_ohm_m_s": {"600 K": 0.00046, "900 K": 0.024}, "undoped_conductivity_over_relaxation_time_by_axis_1e18_per_ohm_m_s": {"best conducting": {"600 K": 0.00057, "900 K": 0.03}, "second": {"600 K": 0.00055, "900 K": 0.029}, "third": {"600 K": 0.00027, "900 K": 0.012}}, "undoped_carriers_of_each_sign_per_cm3": {"600 K": 6100000000000000.0, "900 K": 3.4e+17}, "fermi_level_above_the_conduction_band_bottom_eV": {"300 K": [-0.07, -0.01, 0.09, 0.39], "600 K": [-0.21, -0.09, 0.06, 0.39], "900 K": [-0.36, -0.18, 0.02, 0.38]}, "conductivity_mass_in_electron_masses": {"300 K": [0.47, 0.47, 0.5, 0.63], "600 K": [0.5, 0.51, 0.52, 0.64], "900 K": [0.53, 0.54, 0.55, 0.64]}, "seebeck_mass_in_electron_masses": {"300 K": [0.82, 0.82, 0.88, 0.72], "600 K": [0.87, 0.87, 0.89, 0.77], "900 K": [0.87, 0.87, 0.87, 0.8]}, "highest_power_factor_over_relaxation_time_1e10_W_per_m_K2_s": {"300 K": 7.0, "600 K": 19, "900 K": 30}, "doping_at_that_power_factor_per_cm3": {"300 K": 1e+20, "600 K": 2e+20, "900 K": 3e+20}, "seebeck_coefficient_at_that_power_factor_microvolt_per_K": {"300 K": -114, "600 K": -144, "900 K": -156}, "gap_of_these_bands_eV": 1.02}, "structure": {"cell": {"a": 13.394, "b": 4.05, "c": 6.019, "beta": 105.86}, "sites": [["Sr", "4i", 0.3439, 0, 0.7997], ["Cu", "4i", 0.0948, 0, 0.7292], ["S", "2a", 0, 0, 0], ["S", "4i", 0.3328, 0, 0.3038]], "relaxed_in": "r²SCAN", "starting_structure": "a calculated one from the Alexandria database"}, "ground_state": {"method": "r²SCAN", "program": "dft", "energy_above_hull_meV_per_atom": 64, "magnetic_order": "none"}, "notes_on_the_results": {"notes": ["The undoped crystal's own electrons and holes change the coefficient by 10 μV/K or more up to 10¹⁸ per cm³ at 900 K, and the second set's often at heavier doping and lower temperature too. Those values hang on the gap, and on giving electrons and holes the same relaxation time. r²SCAN usually makes a gap too narrow. HSE06 gives these bands a gap of 1.84 eV.", "The bands have a gap of 1.02 eV, against a gap of 1.04 eV without spin–orbit coupling.", "Within 0.3 eV of their bottom, the conduction bands have minima at a point near k = (0.99, 0.41, 0) (2 valleys). Here k is in the reciprocal axes of the conventional cell. Valleys with a barrier of under 15 meV between them count as one.", "The undoped values hang on the gap, and the coefficient above all on the assumption that electrons and holes have the same relaxation time. At 600 K they hold only for a perfect crystal, since a real one's defects can outnumber so few carriers. At 600 K the coefficient can be tens of μV/K off, since the sums count no state over 18 kT from the Fermi level. At 300 K the gap is too wide for the sums to give them."]}, "run_times": {"this_property": ["r²SCAN+SOC single point with band energies, 3 runs (7 atoms, 72 k-points): from 28 s (bands at 72 k-points) to 44 s (bands at 215 k-points) on 16 vCPUs (Intel Xeon), summing to 1.7 min.", "BoltzTraP2, band interpolation and Boltzmann transport (7 atoms, 7 bands, 461 irreducible k-points): 7 s on 4 vCPUs (AMD EPYC).", "BoltzTraP2, band interpolation and search for valleys (7 atoms, 7 bands, 461 irreducible k-points): 5 s on 4 vCPUs (AMD EPYC).", "Together these used 28 vCPU-minutes."]}}